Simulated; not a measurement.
{"formula": "C16H14Cu2I2S2", "space_group": "P-1", "property": "spin–orbit splittings at the band edges", "method": {"name": "r²SCAN with spin–orbit coupling", "program": "dft", "known_error": "In our tests on 11 semiconductors with no atom heavier than tellurium, r²SCAN's split-off energies were typically 5% under the measured ones (in Carrier and Wei, arXiv:cond-mat/0403409), while its gaps are usually too narrow, and its spin splittings have had only one test against measurement (Sakano et al., arXiv:1205.3005)."}, "notes": ["The bands, and so the gap, were made self-consistent with spin–orbit coupling, with no atom moved.", "The crystal has an inversion, which with time reversal keeps every level twofold, so no band's spins are split.", "Coordinates of k are in the reciprocal axes of the conventional cell.", "The remaining notes are on the crystal's structure and ground state.", "r²SCAN binds monovalent Cu in halides too weakly against divalent Cu and the metal, by 0.3 to 0.5 eV for each Cu atom in our tests against measurement. So it makes the real CuCl, CuBr and CuI unstable, and halides with less Cu too stable.", "r²SCAN+rVV10 puts Cu's and Ag's filled d levels too high, so such a compound's gap is typically 0.6 to 1.1 eV too narrow, and can close."], "caution": "The crystal's structure or ground state is in some doubt; see the notes after the results.", "values": {"r²SCAN_gap_without_the_coupling_eV": 2.64, "r²SCAN_gap_with_the_coupling_eV": 2.57, "valence_top_at": "Γ", "conduction_bottom_at": "zone-boundary point k = (0.5, 0, 0)", "valence_spin_splitting_meV": 0, "valence_spin_splitting_coefficient_α_eV_Å": 0, "conduction_spin_splitting_meV": 0, "conduction_spin_splitting_coefficient_α_eV_Å": 0}, "structure": {"cell": {"a": 7.207, "b": 12.158, "c": 12.431, "alpha": 116.9, "beta": 106.69, "gamma": 95.01}, "sites": [["Cu", "2i", 0.0913, 0.4863, 0.0974], ["Cu", "2i", 0.399, 0.3866, 0.9472], ["C", "2i", 0.0094, 0.5152, 0.4615], ["C", "2i", 0.0334, 0.5485, 0.3679], ["C", "2i", 0.0495, 0.1819, 0.1606], ["C", "2i", 0.0913, 0.8996, 0.6173], ["C", "2i", 0.1251, 0.3139, 0.2385], ["C", "2i", 0.1282, 0.8957, 0.5121], ["C", "2i", 0.1664, 0.102, 0.1784], ["C", "2i", 0.2058, 0.997, 0.7426], ["C", "2i", 0.2807, 0.9897, 0.5327], ["C", "2i", 0.3168, 0.3654, 0.3339], ["C", "2i", 0.357, 0.1527, 0.2743], ["C", "2i", 0.3609, 0.0896, 0.7631], ["C", "2i", 0.3984, 0.0863, 0.6575], ["C", "2i", 0.4312, 0.2843, 0.3513], ["C", "2i", 0.4491, 0.1718, 0.028], ["C", "2i", 0.4855, 0.0515, 0.011], ["H", "2i", -0.0289, 0.828, 0.6028], ["H", "2i", 0.0712, 0.3967, 0.651], ["H", "2i", 0.1012, 0.8572, 0.9119], ["H", "2i", 0.0354, 0.8224, 0.4141], ["H", "2i", 0.108, -0.0007, 0.1185], ["H", "2i", 0.1843, 0.6048, 0.3982], ["H", "2i", 0.1747, 0.9983, 0.8229], ["H", "2i", 0.2928, 0.1738, 0.0145], ["H", "2i", 0.3071, -0.0113, 0.4507], ["H", "2i", 0.378, 0.4676, 0.3933], ["H", "2i", 0.4477, 0.0904, 0.2883], ["H", "2i", 0.4185, 0.6757, 0.5763], ["H", "2i", 0.4584, 0.7487, 0.8755], ["H", "2i", 0.5183, 0.1589, 0.6735], ["S", "2i", 0.0301, 0.5909, 0.7942], ["S", "2i", 0.4788, 0.7858, 0.0806], ["I", "2i", -0.0025, 0.7012, 0.1398], ["I", "2i", 0.5052, 0.459, 0.8011]], "relaxed_in": "r²SCAN+rVV10", "starting_structure": "a measured one from the Crystallography Open Database"}, "ground_state": {"method": "r²SCAN+rVV10", "program": "dft", "energy_above_hull_meV_per_atom": 194, "magnetic_order": "none"}, "notes_on_the_results": {"notes": ["Without the coupling, neither edge is a threefold level that lies clear of the other bands, so no split-off energy is given.", "The remaining notes are on the crystal's structure and ground state.", "Its volume ends 5% smaller than in the measured structure from which it began."]}, "run_times": {"this_property": ["r²SCAN single point, 2 runs (72 atoms): 15 s (12 k-points) and 33 s (45 k-points) on 16 vCPUs (Intel Xeon).", "r²SCAN single point with band energies, 2 runs (72 atoms, 12 k-points): 31 s (bands at 84 k-points) and 42 s (bands at 53 k-points) on 16 vCPUs.", "r²SCAN+SOC single point with band energies (72 atoms, 12 k-points, with a search for the band edges over many further k-points): 48 s on 16 vCPUs (Intel Xeon).", "Together these used 45 vCPU-minutes."]}}